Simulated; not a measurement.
{"formula": "MnSbSe3", "space_group": "Pnma", "property": "relaxed structure and formation energy", "method": {"name": "r²SCAN+rVV10", "program": "dft", "known_error": "On layered crystals in our tests, it missed measured formation enthalpies by 0.08 eV per atom and volumes by 1.9% on average. Its competing phases and elements may have used any of our builds. Put on one zero, their energies agreed within 0.13 meV per atom in nine of ten, but about one magnetic run in fifty ended in another state."}, "notes": ["A learned potential took the relaxation's first steps, and DFT finished it. No distortion of lower symmetry was looked for, except any that an order of spins or orbitals brings, so the crystal may be unstable against one.", "The values with spin–orbit coupling rest on a further run, with no atom moved and the spins started along c. All the others leave it out.", "The hull is built from a list of measured and predicted phases of these elements, in the same method. Most of those were relaxed by a learned potential and then loosely by DFT, which in a few left the potential's cell as it was.", "In our tests the cohesive energies of 22 transition metals missed by 0.4 eV per atom on average, and a compound carries its elements' errors in proportion.", "The states at the Fermi level are averaged over about 0.1 eV.", "A label such as Se1 counts that element's sites, in the structure's order.", "Without a U, r²SCAN+rVV10 can turn an insulating sulfide or selenide with moments into a metal, as r²SCAN did GaV₄S₈ in our tests, though most such metals had no gap in HSE06 either.", "r²SCAN+rVV10 can give a metal moments that are too large, or that the real one lacks, and can choose the wrong order."], "values": {"formation_energy_eV_per_atom": -0.528, "energy_above_hull_meV_per_atom": 9, "cohesive_energy_eV_per_atom": 3.4, "band_gap_eV": 0.0, "states_at_fermi_level_per_eV_per_atom": 0.23, "unenhanced_sommerfeld_coefficient_mJ_per_K2_per_mol_of_atoms": 0.54, "density_g_per_cm3": 5.76, "volume_Å3_per_atom": 23.83, "magnetic_order": "ferromagnetic", "kind_of_order_is_decided_in_this_method": true, "net_moment_μB_per_formula_unit": 4.0, "formation_energy_with_spin_orbit_eV_per_atom": -0.523, "band_gap_with_spin_orbit_eV": 0.0, "states_at_fermi_level_with_spin_orbit_per_eV_per_atom": 0.23, "dimensions_of_bonding": 2, "is_polar": false, "nearest_neighbours_Å": {"Mn–Se": 2.49, "Sb–Se": 2.66}, "neighbours": {"Mn": "6 Se at 2.49 to 2.70 Å [MnSe₆ octahedron, angles 85 to 98°]", "Sb": "6 Se (3 at 2.66 to 2.70 and 3 at 3.13 to 3.18 Å)", "Se1": "3 Sb (1 at 2.66 and 2 at 3.13 Å) and 2 Mn at 2.70 Å", "Se2": "1 Mn at 2.54 Å and 2 Sb at 2.70 Å", "Se3": "3 Mn (1 at 2.49 and 2 at 2.56 Å) and 1 Sb at 3.18 Å"}, "shortest_distances_of_other_pairs_Å": {"Mn–Mn": 3.62, "Mn–Sb": 3.83, "Sb–Sb": 3.87}, "lowest_mixture_of_other_formulas": [{"formula": "MnSb2Se4", "space_group": "C2/m", "share_of_atoms": 0.7, "formation_energy_eV_per_atom": -0.474, "structure_is_from": "the Materials Project"}, {"formula": "MnSe2", "space_group": "P-3m1", "share_of_atoms": 0.3, "formation_energy_eV_per_atom": -0.685, "structure_is_by_analogy": true}], "energy_above_that_mixture_meV_per_atom": 9}, "structure": {"cell": {"a": 9.277, "b": 3.869, "c": 13.277}, "sites": [["Mn", "4c", 0.1527, 0.25, 0.0433], ["Sb", "4c", 0.0258, 0.25, 0.6497], ["Se", "4c", 0.1684, 0.25, 0.4759], ["Se", "4c", 0.2897, 0.25, 0.209], ["Se", "4c", 0.5007, 0.25, 0.6111]], "relaxed_in": "r²SCAN+rVV10", "before_relaxation": {"source": "a calculated one from the Alexandria database", "space_group": "Pnma", "cell": {"a": 9.407, "b": 3.904, "c": 13.397}, "sites": [["Mn", "4c", 0.1515, 0.25, 0.0419], ["Sb", "4c", 0.0277, 0.25, 0.6471], ["Se", "4c", 0.1715, 0.25, 0.4739], ["Se", "4c", 0.2872, 0.25, 0.2056], ["Se", "4c", 0.4977, 0.25, 0.6099]]}}, "notes_on_the_results": {"notes": ["Through its 6 Se, Mn shares edges with 4 Mn and 3 Sb, and corners with 5 Sb. Through its 6 Se, Sb shares edges with 3 Mn and 4 Sb, and corners with 5 Mn.", "The strongest bonds, judged by their lengths, form layers, and the shortest contact between those is Sb–Se at 3.18 Å.", "The formation energy is relative to antiferromagnetic δ-Mn (lower in r²SCAN+rVV10 than its usual form), rhombohedral Sb and trigonal Se.", "The MnSe₂ in the mixture lies 50 meV per atom below a measured form, which is in space group Pa-3 (COD 1010097).", "Learned potentials relaxed some other structures of this formula and put them higher, and DFT didn't calculate them. The nearest is in space group R-3, and is estimated to lie about 130 meV per atom higher.", "The relaxed crystal is itself among the listed phases, one built by analogy with a form of CrSbSe₃.", "It has no gap, as the valence and conduction bands overlap, by at least 0.65 eV.", "With spin–orbit coupling it has no gap, as the valence and conduction bands, of both spins together, overlap by at least 0.65 eV. Without it there is none, as they overlap by at least 0.65 eV. The two overlaps come from different k-points, so a change in them needn't all be the coupling's."]}, "run_times": {"relaxation_and_ground_state": ["The learned potential PET-OMat, first guess at the structure, which DFT may not use (20 atoms): 8 s on 4 vCPUs (AMD EPYC).", "r²SCAN+rVV10 single point (20 atoms, 20 k-points, spin-polarised): 55 s on 4 vCPUs (Intel Xeon).", "r²SCAN+rVV10 single point, 14 runs (spin-polarised, light settings): from 17 s (20 atoms, 96 k-points) to 4.1 min (80 atoms, 54 k-points) on 16 vCPUs (AMD EPYC), summing to 11 min.", "r²SCAN+rVV10 relaxation, 4 runs (20 atoms, spin-polarised): from 56 s (84 k-points, 8 steps) to 1.8 min (192 k-points, 6 steps) on 16 vCPUs (AMD EPYC), summing to 5.3 min.", "r²SCAN+rVV10 single point with band energies, 5 runs (20 atoms, 192 k-points, spin-polarised): from 39 s (bands at 6 k-points) to 69 s (bands at 128 k-points) on 16 vCPUs (AMD EPYC), summing to 4.4 min.", "r²SCAN+rVV10 single point with density of states (20 atoms, 48 k-points, 384-point k-mesh for the density of states, spin-polarised): 39 s on 16 vCPUs (AMD EPYC).", "r²SCAN+rVV10+SOC single point with density of states (20 atoms, 48 k-points, 384-point k-mesh for the density of states): 2.1 min on 16 vCPUs (AMD EPYC).", "r²SCAN+rVV10+SOC single point with band energies (20 atoms, 48 k-points, bands at 16 k-points): 1.9 min on 16 vCPUs (AMD EPYC).", "Together these used 6.7 vCPU-hours."]}}